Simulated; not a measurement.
{"formula": "MgRh3Zn2", "space_group": "P4/mmm", "property": "orbital make-up of the electronic states", "method": {"name": "r²SCAN, with Löwdin's projections of the states", "program": "our DFT code", "known_error": "In our tests on 61 crystals, our DFT code and VASP agreed within 0.05 eV on a centre and 1 point on a share nine times in ten, but another choice of orbitals often changes a share by 10 to 60% of itself, and typically moves a centre by 0.1 eV, or by 0.3 for an early metal's d and 0.7 for a metal's p."}, "notes": ["Our DFT code projects the states on free atoms' orbitals, made orthogonal by Löwdin's method, and our own script averages over energy, so counts and shares are approximate.", "A shell's centre is the mean energy of the middle 80% of its filled states, over all its element's atoms, and its marks are the means around their 10% and 90% points. Its count includes its share of the bonds, so a formally empty shell has one too.", "In our tests against measurement (in arXiv:1505.05245 and arXiv:2007.11150), r²SCAN put the d states of Zn and Cd 1.6 to 3.2 eV too high.", "Energies are from the Fermi level, and states are counted down to −12 eV, or −17 for Zn 3d. A shell may have gaps between its marks, so its centre is a mean and needn't be a level. Weight in a distant band can pull a mark far out, and the centre too.", "Densities of states are of both spins, and are converged to about 5%, except beside narrow peaks and in dips. Those at the Fermi level are averaged over about 0.1 eV, so beside a steep edge they take in its tail.", "The rest of the states lies in shells that aren't named, such as most elements' outer s, or in no orbital, as between the atoms. Most metals' empty p shells aren't projected on, so their neighbours' counts and shares take in part of that weight."], "values": {"filled_shells": {"Rh 4d": {"electrons_per_atom": 8.7, "centre_eV": -1.83, "lower_mark_eV": -4.1, "upper_mark_eV": -0.4}, "Zn 3d": {"electrons_per_atom": 10.0, "centre_eV": -6.67, "lower_mark_eV": -7.0, "upper_mark_eV": -5.8}}, "states_at_the_fermi_level_per_eV_per_atom": 0.48, "mean_states_per_eV_per_atom_in_ranges_from_the_fermi_level": {"−1.5 to 0 eV": 1.42, "−0.3 to 0 eV": 0.92, "0 to 0.3 eV": 0.43, "0 to 1.5 eV": 0.26}, "shares_at_the_fermi_level_percent": {"Rh 4d": 71, "Zn 3d": 2, "the rest": 28}, "states_at_the_fermi_level_per_eV_per_atom_of_its_element": {"Rh 4d": 0.68, "Zn 3d": 0.022}}, "structure": {"cell": {"a": 3.024, "c": 9.041}, "sites": [["Mg", "1a", 0, 0, 0], ["Rh", "1d", 0.5, 0.5, 0.5], ["Rh", "2h", 0.5, 0.5, 0.1771], ["Zn", "2g", 0, 0, 0.3373]], "relaxed_in": "r²SCAN", "starting_structure": "a calculated one from the Alexandria database"}, "ground_state": {"method": "r²SCAN", "program": "our DFT code", "energy_above_hull_meV_per_atom": 5, "magnetic_order": "none"}, "notes_on_the_results": {"notes": ["Within 1.5 eV of the Fermi level the density of states, per eV and atom and averaged over about 0.1 eV, is highest (1.88) at −0.55 eV. It stays above half of that from −1.83 to −0.18 eV, which reaches beyond those 1.5 eV. Within 1.5 eV of the Fermi level it is lowest (0.13) at +1.15 eV."]}, "run_times": {"this_property": ["Our DFT code, r²SCAN single point with density of states (6 atoms, 576 k-points, 3,872-point k-mesh for the density of states): 31 s on 4 vCPUs (AMD EPYC)."]}}